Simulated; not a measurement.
{"fragment": "CH3CHCHC", "formula": "C4H5", "face": "θ-CuAl₂(101)", "about": "Part of a network of reactions for the thermal atomic layer deposition of CuAl2 on itself. The slab was cut from the crystal at rev-vdW-DF2's lattice (a = 6.044, c = 4.870 Å), and is 6.3 Å thick, with its lowest 42% of atoms held and Al and Cu outermost. In rev-vdW-DF2 its surface energy is 20% above that of the lowest face that was tried, (001), at chemical potentials midway between those of the film's equilibria with its two neighbouring solids. In rev-vdW-DF2's tests of this slab with Cl, CO and an adatom, a finer k-mesh than the energies' moved an energy of adsorption by up to 0.03 eV (2.5%), a wider cell (where the site was the same) by 0.01 eV (1.1%), and more held layers by 0.11 eV (10.4%), where the percentages are of those energies' mean size. By rev-vdW-DF2's static energies this ending would take up more Al even at the film's Al-poor limit, so a lone fragment here binds to a face that would probably be partly covered. The film is taken to be this form of the crystal, though it may grow in another, or be amorphous.", "method": "Plane-wave PAW DFT. rev-vdW-DF2 made the structures and vibrations, from starts that learned potentials proposed, and r²SCAN+rVV10, optB88-vdW and RPBE are single points on those structures. optB88-vdW is close kin to rev-vdW-DF2, so their agreement shows little, and RPBE has no dispersion, so it binds large fragments too weakly. A star marks what is adsorbed. Each fragment is alone in its cell on a clean face, where a film that grows is crowded and rough. Energies are electronic, with no zero-point energy unless they say so. The slab is Al48Cu24, with its lowest 30 atoms held, in a cell of 1.41 nm² by 22.5 Å, with a dipole correction. Its k-mesh is 2×2 shifted for structures and 3×3 shifted for energies, which are extrapolated from a Gaussian smearing of 0.2 eV. Each energy had a search for lower electronic states. rev-vdW-DF2's also tested for a magnet, and the other methods have spin only where it found one. Free molecules and solids were relaxed in rev-vdW-DF2 too, in cells and meshes of their own, and each method has one cutoff for them and the slab. Atoms count as bonded within 1.22 times the sum of their covalent radii plus 0.1 Å, and hollows of different stacking aren't told apart. Wavenumbers are with the slab held still, so by the reduced mass the stretch of a bond to one of its atoms is too low, by up to about half where that atom is much the lighter.", "search": "The learned potential PET-MAD relaxed 112 starts, which were made by docking it at random sites. It then tried 64 changes to the lowest. Another learned potential relaxed 144 more starts. DFT relaxed 4 of the proposed structures.", "known_errors": ["Against 9 binding energies of H, O and small molecules on Ru, Rh and Ir, derived from measurements, the mean absolute error was 0.33 eV (29% of the mean size) in rev-vdW-DF2, 0.49 (43%) in r²SCAN+rVV10, 0.33 (29%) in optB88-vdW and 0.29 (25%) in RPBE. In rev-vdW-DF2, all of them were too strong. RPBE's error is mostly that of NH₃ and two alkanes, which it binds too weakly or not at all. In rev-vdW-DF2, 7 differences between them of over 0.2 eV (0.61 on average) were 25% off, and 100% had the right sign. So rev-vdW-DF2 missed our pass mark (0.2 eV and 25%, with differences under 50% off and 85% right in sign). Trends between faces are barely tested. No measured case had a halogen, a precursor or a large ligand, or was on Mo or a compound.", "A random 75 early fragments were searched again, about three times as hard and from another seed. In rev-vdW-DF2 that found a state over 0.1 eV lower (3% of a mean formation energy) in 6 of them, by at most 0.8 eV. The larger ones among them had had about 50 to 65 starts on PET-MAD, where later ones have 112."], "formation_energy_eV": {"reaction": "4 CH4(g) → CH3CHCHC* + 5.5 H2(g)", "rev-vdW-DF2": 4.31, "r²SCAN+rVV10": 4.71, "optB88-vdW": 4.23, "RPBE": 5.48, "range": "1.25 eV, 27% of their mean size (0.48 eV without RPBE)", "signs": "agree"}, "in_rev-vdW-DF2": {"bonded": "C to 2 Al and 1 Cu; C to 1 Cu; C to 1 Al", "bonds_to_the_slab_Å": {"C1–Al(s)": [2.0, 2.01], "C1–Cu(s)": [2.06], "C2–Cu(s)": [2.21], "C4–Al(s)": [2.09]}, "own_bonds_Å": {"C1–C2": 1.4, "C2–H3": 1.1, "C2–C4": 1.49, "C4–H5": 1.11, "C4–C6": 1.53, "C6–H7": 1.1, "C6–H8": 1.1, "C6–H9": 1.1}, "bader_charge_e": -2.0, "bader_charges_e": {"C1": -1.43, "C2": -0.09, "H3": 0.02, "C4": -0.53, "H5": 0.01, "C6": 0.03, "H7": -0.01, "H8": -0.0, "H9": 0.0}, "work_function_eV": {"clean": 4.6, "with_it": 4.39}, "d_band_centre_of_the_bonded_atoms_when_clean_eV": -3.3, "largest_move_of_a_slab_atom_Å": 0.52, "poses_and_their_eV_above_it_on_the_structures_mesh": [["C to 2 Al and 1 Cu; C to 1 Cu; C to 1 Al", 0.0], ["C to 3 Al; C to 1 Al (×2)", 0.06], ["C to 2 Al and 1 Cu; C to 1 Cu; C to 1 Al", 0.06]], "structure_Å": "C1 0.00 0.00 0.79; C2 -1.13 0.23 1.58; H3 -1.59 -0.58 2.16; C4 -1.77 1.56 1.75; H5 -1.01 2.36 1.74; C6 -2.70 1.69 2.96; H7 -3.49 0.92 2.94; H8 -2.15 1.57 3.90; H9 -3.20 2.67 2.98; Al(s) 0.64 1.39 -0.52; Cu(s) -1.57 -0.40 -0.49; Al(s) 0.72 -1.71 0.06; Al(s) -2.74 2.07 -0.03"}, "run_times": ["a search for a fragment's poses with the learned potential PET-MAD (81 atoms): 701 s on 16 vCPUs (Intel Xeon).", "relaxations with a learned potential, and not DFT (81 atoms): 23 s on one shared H100.", "rev-vdW-DF2 relaxation of a slab, 5 runs (72 to 81 atoms): 53 to 220 s each on 16 vCPUs (AMD EPYC, Intel Xeon).", "rev-vdW-DF2 single point on a slab, with a search for lower electronic states, 4 runs (72 to 81 atoms): 18 to 577 s each on 16 vCPUs (AMD EPYC, Intel Xeon).", "r²SCAN+rVV10 single point on a slab, with a search for lower electronic states, 2 runs (72 to 81 atoms): 115 to 152 s each on 16 vCPUs (AMD EPYC, Intel Xeon).", "optB88-vdW single point on a slab, with a search for lower electronic states, 2 runs (72 to 81 atoms): 28 to 54 s each on 16 vCPUs (AMD EPYC).", "RPBE single point on a slab, with a search for lower electronic states, 2 runs (72 to 81 atoms): 21 to 37 s each on 16 vCPUs (AMD EPYC).", "rev-vdW-DF2 force constants of an adsorbate by finite differences in the DFT code, 2 runs (81 atoms): 318 to 542 s each on 16 vCPUs (AMD EPYC, Intel Xeon)."]}